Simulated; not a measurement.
{"formula": "RbTl4Br2Cl3", "space_group": "Immm", "property": "refractive index and optical absorption", "method": {"name": "r²SCAN+rVV10 by independent particles, moved to HSE06's gap, without excitons, local fields, phonons or spin–orbit coupling", "program": "dft", "known_error": "In our tests on 54 crystals with direct gaps over 1.2 eV, it missed the refractive index measured below the gap by 3% on average, while Abbe numbers were about a quarter too high, and absorption near the edge was often only half the measured."}, "notes": ["If p, d or f levels of Tl form a band edge, spin–orbit coupling mixes them, which can brighten a weak or forbidden transition, though not one that parity forbids.", "The onsets share the error of HSE06's gap. In our tests on ten halides of Tl or Pb, HSE06 without spin–orbit coupling missed the measured gap by 0.3 eV on average, either way.", "In our tests on five halides of Tl or Pb, HSE06's gap with the coupling was 0.4 to 1.0 eV narrower than the measured one.", "Coordinates of k are in the reciprocal axes of the conventional cell.", "The remaining notes are on the crystal's structure and ground state.", "Without spin–orbit coupling, the gap in r²SCAN+rVV10 of a halide of Tl or Pb is typically about 10% too narrow.", "With spin–orbit coupling a gap in r²SCAN+rVV10 is usually too narrow, so it needn't be nearer the real one than the gap without."], "caution": "Some of these results are doubtful; see the notes after them.", "values": {"refractive_index_at_long_wavelengths": 2.03, "electronic_permittivity": 4.13, "refractive_index_at_589_nm": 2.12, "refractive_index_at_589_nm_by_polarisation": {"along a": 2.11, "along b": 2.15, "along c": 2.11}, "birefringence_at_long_wavelengths": 0.026, "birefringence_at_589_nm": 0.037, "abbe_number": 15, "onset_of_direct_absorption_at_1_per_μm_eV": 3.35, "onset_above_band_gap_eV": 0.04, "onset_of_direct_absorption_at_10_per_μm_eV": 3.95, "direct_absorption_at_589_nm_per_μm": 0, "efficiency_of_an_ideal_solar_cell_0.5_μm_thick_by_direct_absorption_percent": 2.0}, "structure": {"cell": {"a": 4.583, "b": 6.498, "c": 22.998}, "sites": [["Rb", "2a", 0, 0, 0], ["Tl", "4i", 0, 0, 0.1957], ["Tl", "4i", 0, 0, 0.4029], ["Br", "4j", 0.5, 0, 0.3003], ["Cl", "2d", 0.5, 0, 0.5], ["Cl", "4j", 0.5, 0, 0.0994]], "relaxed_in": "r²SCAN+rVV10", "starting_structure": "a calculated one, made by putting other elements into a structure from the Materials Project or the Crystallography Open Database and relaxing it with the learned potential PET-OMat"}, "ground_state": {"method": "r²SCAN+rVV10", "program": "dft", "energy_above_hull_meV_per_atom": 32, "magnetic_order": "none"}, "notes_on_the_results": {"notes": ["Every transition is moved up by 0.47 eV, which makes the least direct gap 3.31 eV, as in HSE06. That is also its band gap.", "The transition across r²SCAN+rVV10's least direct gap, at a point near k = (0, 0.49, 0), is weak: its Kane energy 2|p|²/m is 0.82 eV, as a mean over polarisations (0.00 along a, 0.00 along b and 2.5 along c). The first transition at that point whose mean Kane energy is 1 eV or more lies 0.30 eV higher.", "The polarisations' onsets lie close together: their spread, from where one reaches 1 per μm to where all do, is 0.04 eV.", "Up to 10 eV, the mean ε₂, smoothed by 0.1 eV, has a peak of 8.3 at 5.9 eV.", "Spin–orbit coupling, which is left out, narrows the least direct gap by 0.25 eV, and may move the onsets by as much."]}, "run_times": {"this_property": ["HSE06 single point with band energies (10 atoms, 25 k-points, bands at 4 k-points): 13 s on 16 vCPUs (AMD EPYC).", "r²SCAN+rVV10 single point with independent-particle optics (10 atoms, 64 k-points, 107 bands, k·p interpolation between the k-points): 99 s on 4 vCPUs (Intel Xeon).", "r²SCAN+rVV10 single point with independent-particle optics (10 atoms, 64 k-points, 1 k-point for the optics, 25 empty bands): 36 s on 4 vCPUs (Intel Xeon).", "Together these used 12 vCPU-minutes."]}}